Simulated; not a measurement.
{"formula": "CdV2O6", "space_group": "C2/m", "property": "effective masses", "method": {"name": "r²SCAN without spin–orbit coupling or phonons, as the bare bands' conductivity masses, averaged over each edge's carriers at 300 K", "program": "The DFT code and BoltzTraP2 26.3.1"}, "notes": ["A carrier's mass is the harmonic mean over directions.", "The distance to the next band is the least at one k-point, among the states within 0.1 eV of the edge.", "Coordinates of k are in the reciprocal axes of the conventional cell.", "The remaining notes are on the crystal's structure and ground state.", "In our tests on thirteen oxides of pentavalent V, the gap in r²SCAN was from 13% narrower than the measured one to 30% wider, and more often wider."], "caution": "Some of these results are doubtful; see the notes after them.", "values": {"electron_mass_mₑ": 4.6, "electron_masses_by_direction_mₑ": {"at 3° from c": 3.1, "along b": 3.5, "at 3° from the normal to the bc plane": 24}, "electron_density_of_states_mass_mₑ": 8.1, "effective_density_of_conduction_states_at_300_K_per_cm3": 5.8e+20, "conduction_bottom_at": "zone-boundary point k = (0.5, 0.5, 0)", "distance_to_the_next_conduction_band_eV": 0.08, "hole_mass_mₑ": 4.3, "hole_masses_by_direction_mₑ": {"at 5° from [10−1]": 3.3, "along b": 4.2, "at 24° from [101]": 6.6}, "hole_density_of_states_mass_mₑ": 12, "effective_density_of_valence_states_at_300_K_per_cm3": 1.1e+21, "valence_top_at": "zone-boundary point k = (0.5, 0.5, 0)", "distance_to_the_next_valence_band_eV": 0.05}, "structure": {"cell": {"a": 9.895, "b": 3.593, "c": 7.074, "beta": 102.87}, "sites": [["Cd", "2a", 0, 0, 0], ["V", "4i", 0.2346, 0, 0.674], ["O", "4i", 0.0844, 0, 0.7325], ["O", "4i", 0.2477, 0, 0.3963], ["O", "4i", 0.3605, 0, 0.8777]], "relaxed_in": "r²SCAN", "starting_structure": "a calculated one from the Materials Project"}, "ground_state": {"method": "r²SCAN", "program": "dft", "energy_above_hull_meV_per_atom": 0, "magnetic_order": "none"}, "notes_on_the_results": {"on_the_method": {"known_error": "We have no test on bands as narrow as its electrons' and holes', whose masses depend strongly on the functional, and whose real carriers often hop as small polarons."}}, "run_times": {"this_property": ["r²SCAN single point with band energies, 2 runs (9 atoms, 100 k-points): 9 s (bands at 48 k-points) and 15 s (bands at 132 k-points) on 4 vCPUs (AMD EPYC).", "r²SCAN single point with band energies, 3 runs (9 atoms, 100 k-points): from 7 s (bands at 299 k-points) to 9 s (bands at 320 k-points) on 16 vCPUs (AMD EPYC), summing to 24 s.", "BoltzTraP2, band interpolation and Boltzmann transport (9 atoms, 5 bands, 447 irreducible k-points): 9 s on 4 vCPUs (AMD EPYC).", "Together these used 8.6 vCPU-minutes."]}}